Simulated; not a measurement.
{"series": "XPS lines: B in place of the Si on the dangling bonds in a stack of SiO₂ on Si(110)", "what_changes": "the site. The atom with the hole differs too, as each member says", "about": "These values are gathered from the members' own records, and the series may have further members that aren't given here. A pair of members is compared in the methods that have both. The methods disagree on it if two put it in opposite orders, each by more than any stated margin, and it's otherwise too close to tell if one is within that margin. Signs are counted likewise. A percentage is null where the mean size is within the margin. Agreement between methods doesn't show that they're right.", "quantities": [{"quantity": "the change that the defect makes in an atom's O 1s binding energy, in eV, with the defect in charge 0", "methods_and_checks": ["XPS binding energies by ΔSCF in VASP 6.6.1, with plane waves to 420 eV and PAW potentials, in the screened hybrid HSE06, the meta-GGA r²SCAN and the GGA PBEsol, each self-consistent. A binding energy is the total energy with one core electron taken from one atom, less the ground state's, with the atoms held. The valence electrons relax about the hole. The hole is spherical and has no spin, and the other core electrons are frozen, so there are no multiplets, spin–orbit splittings, satellites or widths. The structures were relaxed beforehand in our DFT code's HSE06. The runs have the one k-point (¼, ¼, ¼). The electron leaves the cell, and the hole's periodic images are removed by this study's own solution of Komsa and Pasquarello's model, with the layers' calculated optical permittivities. That leaves a lone hole at its nearest interface, with the thick layer on each side going on for ever, and with any layer of under 8.5 Å between them as it is. No layer has free carriers. The defect has the lowest form that a search found near its site, from starts that were built by rule or proposed by learned potentials. It's named as it was built, and its bonds show what it became. Only a few of the added and near atoms have a hole. Most near ones were picked for a bond to an added atom or for the largest change of their potential in our DFT code, so they aren't typical. Each charge has the spin that a search for lower electronic states found in our DFT code, and keeps it with the hole. Of the charges that stayed at the defect, those given are up to three that HSE06 has lowest as the Fermi level crosses the gap of Si, with the one at its top, and the neutral one of a bare O vacancy. None under −4 was tried, and those over +4 only for some impurities and added protons. The defect's own images are removed by that model too, with static permittivities, and its cell is lined up with the clean stack at the far atoms. Each binding energy is calculated as a difference from the same line in a gas, and put on an absolute scale by the measured O 1s at 539.9 eV in H₂O (as given in Huang, J. Chem. Theory Comput., 20, 7990, 2024). A shift uses no measured value. The valence edge of Si is its bulk's, at the layer's middle in the clean stack, in each functional's own bands, and a crystal's includes spin–orbit coupling. Its distance from this cell's last filled level is our DFT code's, with r²SCAN's for PBEsol. A measurement from the Fermi level is higher by that level's height over the edge. Against measurements, this study's HSE06 values (r²SCAN's at metals) were off on average by 0.32 eV (28.4%) in 55 shifts of atoms at interfaces or defects (with the right sign in 50 of the 51 of 0.3 eV or more), 0.33 eV (12.1%) in 16 shifts between layers (with the right sign in 16 of the 16 of 0.3 eV or more) and 0.42 eV (42% of a typical shift of 1 eV) in 38 lines counted from another element's or from a metal's Fermi level. Our marks are 25% with nine right signs in ten for each of the first two groups, and 0.5 eV for the third. By those, the first misses. Without GeO₂'s values, whose miss led us to change Ge's PAW file, the first group was 0.29 eV (26.6%) off, and the first misses. 49 more measured values have no calculated one. A measured peak's assignment to a bonding is itself often inferred, and some were measured on another shell, as Ga's and Ge's 3d. Of the shifts in the first two groups, O's 12 were 0.50 eV (32.1%) off. As a test of the frozen core, HSE06's shifts between gas molecules were set against all-electron ΔSCF in PySCF: O 1s was, on average over 15 shifts, 0.02 eV (1%) off. Each value is one atom's, in one small model, and atoms of one bonding differ by a few tenths of an eV in a glass. The core is frozen but for the hole."], "members": [{"member": "a dangling bond on Si, backed by three O, with B in place of the Si (built at H127 and Si126), 4.1 Å into the amorphous SiO₂ from interface 2: O204, bonded to the added B, with bonds to one B and one Si", "HSE06": 0.3, "r²SCAN": 0.29, "PBEsol": 0.3}, {"member": "a dangling bond on Si, backed by three O, with B in place of the Si (built at H127 and Si126), 4.1 Å into the amorphous SiO₂ from interface 2: O208, bonded to the added B, with bonds to one B and one Si", "HSE06": 0.26, "r²SCAN": 0.24, "PBEsol": 0.24}, {"member": "a dangling bond on Si, backed by two O and one Si, with B in place of the Si (built at H123 and Si122), 1.0 Å into the amorphous SiO₂ from interface 1: O228, bonded to the added B, with bonds to one B and one Si", "HSE06": 0.36, "r²SCAN": 0.33, "PBEsol": 0.36}], "agreement": {"margin": 0.1, "all methods": {"on_each_member's_sign": {"agree": 3, "disagree": 0}, "on_each_pair's_order": {"agree": 0, "disagree": 0, "too_close_to_tell": 3}}, "r²SCAN against HSE06": {"on_each_member's_sign": {"agree": 3, "disagree": 0}, "on_each_pair's_order": {"agree": 0, "disagree": 0, "too_close_to_tell": 3}, "mean_difference": -0.02, "mean_absolute_difference_as_percent_of_the_mean_size": 6.5, "mean_absolute_difference_in_changes_between_members_as_percent_of_their_mean_size": null}, "PBEsol against HSE06": {"on_each_member's_sign": {"agree": 3, "disagree": 0}, "on_each_pair's_order": {"agree": 0, "disagree": 0, "too_close_to_tell": 3}, "mean_difference": -0.00667, "mean_absolute_difference_as_percent_of_the_mean_size": 2.2, "mean_absolute_difference_in_changes_between_members_as_percent_of_their_mean_size": null}}}]}